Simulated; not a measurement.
{"formula": "RbEuO2", "space_group": "R-3m", "property": "relaxed structure and formation energy", "method": {"name": "r²SCAN", "program": "dft", "known_error": "On oxides and halides in our tests, it missed measured formation enthalpies by 0.07 eV per atom and volumes by 1% on average. Its competing phases and elements may have used any of our builds. Put on one zero, their energies agreed within 0.13 meV per atom in nine of ten, but about one magnetic run in fifty ended in another state."}, "notes": ["A learned potential took the relaxation's first steps, and DFT finished it. No distortion of lower symmetry was looked for, except any that an order of spins or orbitals brings, so the crystal may be unstable against one.", "The hull is built from a list of measured and predicted phases of these elements, in the same method. Most of those were relaxed by a learned potential and then loosely by DFT, which in a few left the potential's cell as it was.", "The formation energy is relative to bcc Rb, distorted bcc Eu (antiferromagnetic in r²SCAN) and O₂ molecules.", "r²SCAN puts Eu's filled 4f levels too high, which narrows the gap of a compound of divalent Eu or closes it, and its volume can be 5% too small. It also binds trivalent Eu too weakly, by about 0.6 eV for each Eu atom beyond its usual error, in our test against measurement.", "Beside the open 4f shell of trivalent Ce, Eu or Yb, the gap in r²SCAN usually opens at the 4f levels, and was 4 to 8 times too narrow in our tests on five oxides.", "r²SCAN can choose the wrong magnetic order, or give one to a crystal that really has none."], "caution": "Some of these results are doubtful; see the notes after them.", "values": {"formation_energy_eV_per_atom": -2.509, "energy_above_hull_meV_per_atom": 0, "cohesive_energy_eV_per_atom": 4.66, "band_gap_eV": 0.26, "gap_is_direct": false, "least_direct_gap_eV": 0.56, "density_g_per_cm3": 6.22, "volume_Å3_per_atom": 17.97, "magnetic_order": "ferromagnetic", "kind_of_order_is_decided_in_this_method": false, "net_moment_μB_per_formula_unit": 6.0, "dimensions_of_bonding": 3, "is_polar": false, "nearest_neighbours_Å": {"Eu–O": 2.37, "Rb–O": 2.94}, "neighbours": {"Rb": "6 O at 2.94 Å", "Eu": "6 O at 2.37 Å [EuO₆ octahedron, angles 82 to 98°]", "O": "3 Eu at 2.37 Å and 3 Rb at 2.94 Å"}, "shortest_distances_of_other_pairs_Å": {"Rb–Rb": 3.58, "Eu–Eu": 3.58, "Rb–Eu": 3.84}, "lowest_mixture_of_other_formulas": [{"formula": "Rb3EuO3", "space_group": "P2_1/c", "share_of_atoms": 0.583, "formation_energy_eV_per_atom": -1.825, "structure_is_by_analogy": true}, {"formula": "Eu2O3", "space_group": "Ia-3", "share_of_atoms": 0.417, "formation_energy_eV_per_atom": -3.137}], "energy_above_that_mixture_meV_per_atom": -138}, "measured": ["Measured at an unlisted temperature: a = 3.572 Å and c = 19.530 Å (Brunn and Hoppe, Zeitschrift für anorganische und allgemeine Chemie 417, 213, 1975; COD 1534331). The relaxed volume is 0.1% smaller. In the measured cell, the relaxed fractional coordinates put every atom within 0.12 Å of its measured place.", "Measured: volume 17.98 Å³/atom (diffraction)."], "structure": {"cell": {"a": 3.581, "c": 19.412}, "sites": [["Rb", "3a", 0, 0, 0], ["Eu", "3b", 0, 0, 0.5], ["O", "6c", 0, 0, 0.2258]], "relaxed_in": "r²SCAN", "before_relaxation": {"source": "a measured one from the Crystallography Open Database", "space_group": "R-3m", "cell": {"a": 3.572, "c": 19.53}, "sites": [["Rb", "3a", 0, 0, 0], ["Eu", "3b", 0, 0, 0.5], ["O", "6c", 0, 0, 0.22]]}}, "notes_on_the_results": {"notes": ["Through its 6 O, Eu shares edges with 6 Eu. That count leaves out Rb.", "Learned potentials relaxed some other structures of this formula and put them higher, and DFT didn't calculate them. The nearest is in space group Pnma, and is estimated to lie about 145 meV per atom higher.", "The relaxed crystal is itself among the listed phases, one from the Materials Project, and the Materials Project or the COD lists a sample in its space group.", "Its Eu has a moment of about 6 μB, which marks it as trivalent, or nearly so. The real trivalent ion has no moment in its ground state, since its orbital moment, which is left out here, cancels its spin. r²SCAN also puts its one empty majority-spin 4f level at or just above the Fermi level, which closes any real gap or makes it far too narrow.", "The magnetic order is undecided, since the lowest states are too close to rank with confidence.", "The band gap is indirect, from Γ to a point near k = (0.31, 0.32, 1.44). Both edges of the gap belong to the majority spin. The least direct gap within one spin lies at the zone-boundary point k = (0, 0, 1.5). Here k is in the reciprocal axes of the conventional cell."]}, "run_times": {"relaxation_and_ground_state": ["r²SCAN single point, 8 runs (spin-polarised): from 6 s (4 atoms, 256 k-points, light settings) to 12 s (8 atoms, 289 k-points) on 4 vCPUs (AMD EPYC), summing to 74 s.", "r²SCAN single point, 3 runs (16 atoms, 64 k-points, spin-polarised, light settings): 8 to 10 s each on 16 vCPUs (AMD EPYC), summing to 27 s.", "r²SCAN relaxation (4 atoms, 256 k-points, spin-polarised, 4 steps): 9 s on 4 vCPUs (AMD EPYC).", "r²SCAN single point with band energies, 2 runs (4 atoms, 578 k-points, spin-polarised): 10 s (bands at 57 k-points) and 17 s (bands at 183 k-points) on 4 vCPUs (AMD EPYC).", "Together these used 15 vCPU-minutes."]}}